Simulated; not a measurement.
{"formula": "CaTa2O6", "space_group": "Pnma", "property": "the electronic and static permittivities, Born charges and optical vibrations at Γ", "method": {"name": "the dielectric response, starting from the crystal as relaxed in HSE06+D3", "program": "our DFT code", "run_in": "HSE06+D3", "by_quantity": ["birefringence: HSE06+D3, of the electrons alone, at long wavelengths; in size", "refractive index: HSE06+D3, of the electrons alone, at long wavelengths"], "in_general": "Perturbation theory gives the electronic permittivity and, except in most magnets, the Born charges. Where it can't take the ground state's functional, another stands in. Harmonic vibrations give the ions' part. Against measurements, r²SCAN's electronic permittivity was typically 5% off (HSE06's 2%), at worst 31% high or 66% low, and the top frequency 3%. Across 120 crystals, r²SCAN's static permittivity was typically 4% off below 20, and 21% above. Our DFT code gives the electrons' response and force constants. A repeat uses VASP. Our own scripts take slopes where runs give only forces or Berry phases, impose symmetry and sum rules, find the modes, and apply Gonze and Lee's formulas.", "caveats": ["Our DFT code calculated the response to a field and the vibrations at Γ by perturbation theory in HSE06+D3, for the relaxed crystal. The force constants come from a coarser k-mesh than usual, and are corrected by the change that r²SCAN shows between the two. The field's k-mesh was a little too coarse. So the response is corrected by two thirds of the change that r²SCAN shows from that mesh to a converged one, since HSE06's electronic permittivity changed by about that share in our tests."]}, "values": {"electronic_permittivity": 4.27, "static_permittivity": 34.9, "refractive_index": 2.067, "birefringence": 0.151, "lowest_optical_vibration_at_Γ_in_cm⁻¹": 51, "highest_vibration_at_Γ_without_the_longitudinal_shift_in_cm⁻¹": 934, "highest_vibration_at_Γ_with_the_longitudinal_shift_in_cm⁻¹": 934}, "structure": {"cell": {"a": 11.008, "b": 7.453, "c": 5.317}, "sites": [["Ca", "4c", 0.0416, 0.25, 0.0418], ["Ta", "8d", 0.1411, 0.5054, 0.5399], ["O", "4c", 0.1455, 0.25, 0.4465], ["O", "4c", 0.378, 0.25, 0.1661], ["O", "8d", 0.0241, 0.5413, 0.2708], ["O", "8d", 0.2117, 0.0621, 0.8724]], "relaxed_in": "HSE06+D3", "starting_structure": "a measured one from the Crystallography Open Database"}, "notes_on_the_results": {"notes": ["Our DFT code calculated the response to a field and the vibrations at Γ by perturbation theory in HSE06+D3, for the relaxed crystal. The force constants come from a coarser k-mesh than usual, and are corrected by the change that r²SCAN shows between the two. The field's k-mesh was a little too coarse. So the response is corrected by two thirds of the change that r²SCAN shows from that mesh to a converged one, since HSE06's electronic permittivity changed by about that share in our tests. Uncorrected, its mean is 4.23.", "Electronic permittivity ε∞, with the ions held: 4.37 along a, 4.53 along b and 3.91 along c, with a mean of 4.27. Well below the gap and above the vibrations, the mean gives a refractive index of 2.067, and the birefringence is 0.151.", "Born charges in e, as means over directions: Ca +2.60 (principal values +2.27, +2.40 and +3.12), Ta +6.84 (principal values +5.40, +7.33 and +7.78), O1 −2.89 (principal values −5.79, −1.60 and −1.26), O2 −2.86 (principal values −5.48, −1.78 and −1.33), O3 −2.53 (principal values −3.70, −2.22 and −1.67), O4 −2.73 (principal values −5.20, −1.79 and −1.20).", "Static permittivity, with the ions free and the cell held: 37.1 along a, 52.8 along b and 14.9 along c, with a mean of 34.9. Of the 30.6 that the ions add to the mean, 8.78 comes from the vibration at 132 cm⁻¹ (kinetic energy 63% Ta, 26% O and 10% Ca), 4.81 from that at 214 cm⁻¹ (57% O and 41% Ca) and 3.10 from that at 112 cm⁻¹ (65% Ta, 22% O and 13% Ca). The polar vibrations' mean frequency, weighted by what each adds and taken over inverse squares, is 169 cm⁻¹.", "Optical vibrations at Γ, without the longitudinal shift, run from 51 to 934 cm⁻¹, and number 105. The lowest one's kinetic energy is 92% Ta, and the highest one's 99% O. With the field that a long polar wave brings, the polar vibrations reach 921 cm⁻¹ at most, so the highest frequency is still the 934 of one that isn't polar."]}, "run_times": {"this_calculation": ["Our DFT code, HSE06+D3 DFPT Γ-point phonons with their ground state (36 atoms, 18 k-points): 47 min on 32 vCPUs (Intel Xeon).", "Our DFT code, r²SCAN DFPT Γ-point phonons with their ground state, 2 runs (36 atoms): 6.3 min (18 k-points) and 17 min (24 k-points) on 16 vCPUs.", "Our DFT code, HSE06 single point (36 atoms, 8 k-points): 84 s on 16 vCPUs (Intel Xeon).", "Our DFT code, HSE06 DFPT permittivity and Born charges with their ground state (36 atoms, 8 k-points): 15 min on 16 vCPUs (Intel Xeon).", "Our DFT code, r²SCAN DFPT permittivity and Born charges with their ground state, 2 runs (36 atoms): 58 s (8 k-points) and 5.4 min (24 k-points, 128-point k-mesh for the field's response in a reduced basis) on 16 vCPUs.", "Together these used 37 vCPU-hours."]}}